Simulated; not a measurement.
{"formula": "K4Sr2TiP4", "space_group": "Cc", "property": "refractive index and optical absorption", "method": {"name": "r²SCAN+rVV10 by independent particles, moved to HSE06's gap, without excitons, local fields, phonons or spin–orbit coupling", "program": "dft", "known_error": "In our tests on 54 crystals with direct gaps over 1.2 eV, it missed the refractive index measured below the gap by 3% on average, while Abbe numbers were about a quarter too high, and absorption near the edge was often only half the measured."}, "notes": ["The onsets share the error of HSE06's gap. In our tests on 150 semiconductors to which it gave 1 to 4 eV, HSE06 missed the measured gap by 0.3 eV on average, and was up to about 1 eV too narrow in ionic ones.", "The remaining notes are on the crystal's structure and ground state.", "The gap in r²SCAN+rVV10 is typically 20 to 30% too narrow, by our tests."], "structure": {"cell": {"a": 10.043, "b": 17.221, "c": 7.552, "beta": 93.63}, "sites": [["K", "4a", 0, 0.0698, 0], ["K", "4a", 0.0171, 0.2649, 0.852], ["K", "4a", 0.0995, 0.4277, 0.5712], ["K", "4a", 0.3032, 0.3573, 0.0413], ["Sr", "4a", 0.1041, 0.233, 0.3437], ["Sr", "4a", 0.3084, 0.0267, 0.358], ["Ti", "4a", 0.3056, 0.1649, 0.7456], ["P", "4a", 0.003, 0.4021, 0.1626], ["P", "4a", 0.1158, 0.0972, 0.6112], ["P", "4a", 0.294, 0.157, 0.0649], ["P", "4a", 0.3123, 0.295, 0.6409]], "relaxed_in": "r²SCAN+rVV10", "starting_structure": "a calculated one from the Open Quantum Materials Database"}, "values": {"refractive_index_at_long_wavelengths": 2.44, "electronic_permittivity": 5.96, "refractive_index_at_589_nm": 2.89, "refractive_index_at_589_nm_by_polarisation": {"at 3° from a": 2.87, "nearly perpendicular to the ab plane": 2.89, "along b": 2.92}, "birefringence_at_long_wavelengths": 0.041, "birefringence_at_589_nm": 0.046, "abbe_number": null, "onset_of_direct_absorption_at_1_per_μm_eV": 2.28, "onset_above_band_gap_eV": 0.14, "onset_of_direct_absorption_at_10_per_μm_eV": 2.49, "direct_absorption_at_589_nm_per_μm": 0, "efficiency_of_an_ideal_solar_cell_0.5_μm_thick_by_direct_absorption_percent": 16.3}, "ground_state": {"method": "r²SCAN+rVV10", "program": "dft", "energy_above_hull_meV_per_atom": 0, "magnetic_order": "none"}, "notes_on_the_results": {"notes": ["Every transition is moved up by 0.48 eV, which makes the least direct gap 2.20 eV, as in HSE06. The band gap in HSE06 is 2.14 eV, and without phonons nothing is absorbed between the two.", "The transition across r²SCAN+rVV10's least direct gap, at Γ, is weak: its Kane energy 2|p|²/m is 0.01 eV, as a mean over polarisations. The first transition at that point whose mean Kane energy is 1 eV or more lies 0.88 eV higher.", "The polarisations' onsets lie close together: their spread, from where one reaches 1 per μm to where all do, is 0.04 eV.", "Up to 9 eV, the mean ε₂, smoothed by 0.1 eV, has a peak of 8.4 at 3.3 eV.", "The mean index rises by 0.6134 from 656 to 486 nm, for an Abbe number of 3.1, which doesn't count, since the crystal absorbs at or near those wavelengths.", "Sunlight (AM1.5G) offers 11.7 mA/cm² above the band gap of 2.14 eV, of which a film 500 nm thick on a mirror, with no reflection at its front, absorbs 9.6 by direct transitions. With only the radiative loss of a perfect absorber with that gap, a film's efficiency would be 16.3%."]}, "run_times": {"this_property": ["HSE06 single point with band energies (22 atoms, 3×3×3 k-mesh, bands at 6 k-points): 74 s on 32 vCPUs (Intel Xeon).", "r²SCAN+rVV10 single point with independent-particle optics (22 atoms, 36 k-points, 233 bands, k·p interpolation between the k-points): 88 s on 16 vCPUs (Intel Xeon).", "r²SCAN+rVV10 single point with independent-particle optics (22 atoms, 36 k-points, 1 k-point for the optics, 71 empty bands): 64 s on 16 vCPUs (Intel Xeon).", "Together these used 80 vCPU-minutes."]}}